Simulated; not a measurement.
{"formula": "FeZr(PO4)3", "space_group": "Pna2_1", "property": "effective masses", "method": {"name": "r²SCAN+U without spin–orbit coupling or phonons, as the bare bands' conductivity masses, averaged over each edge's carriers at 300 K", "program": "The DFT code and BoltzTraP2 26.3.1"}, "notes": ["A carrier's mass is the harmonic mean over directions.", "The distance to the next band is the least at one k-point, among the states within 0.1 eV of the edge.", "The masses are averaged over magnetic domains.", "The moments are held in their order, which a real crystal may have lost at 300 K. Another order, even of nearly the same energy, can halve or double a heavy mass.", "Values are capped at 50 mₑ. A heavier mass is only rough, and the interpolation's noise can make it far too light.", "These masses can depend strongly on the U, and with the same U two codes differed by a quarter in one of our tests. Real carriers in such a crystal may hop as small polarons, which are left out.", "The remaining notes are on the crystal's structure and ground state.", "In our tests on oxides, the gap in r²SCAN with a U missed measured ones by 0.5 eV on average, and was about as often too wide as too narrow.", "r²SCAN+U can choose the wrong magnetic order, or give one to a crystal that really has none."], "caution": "Some of these results are doubtful; see the notes after them.", "structure": {"cell": {"a": 8.897, "b": 8.84, "c": 12.336}, "sites": [["Fe", "4a", 0.0418, 0.0019, 0.005], ["Zr", "4a", 0.0354, 0.5, 0.2614], ["P", "4a", 0.0982, 0.1259, 0.7377], ["P", "4a", 0.1219, 0.6514, 0.5252], ["P", "4a", 0.2455, 0.2173, 0.392], ["O", "4a", 0.0054, 0.9468, 0.1551], ["O", "4a", 0.0213, 0.5893, 0.6152], ["O", "4a", 0.0616, 0.0635, 0.8508], ["O", "4a", 0.0762, 0.581, 0.4176], ["O", "4a", 0.0755, 0.2981, 0.739], ["O", "4a", 0.1002, 0.8231, 0.5108], ["O", "4a", 0.1347, 0.1269, 0.4606], ["O", "4a", 0.1495, 0.6109, 0.8315], ["O", "4a", 0.1585, 0.3127, 0.3103], ["O", "4a", 0.1623, 0.8138, 0.971], ["O", "4a", 0.2139, 0.1224, 0.0507], ["O", "4a", 0.2366, 0.5921, 0.2123]], "relaxed_in": "r²SCAN+U (U = 2.5 eV on Fe)", "starting_structure": "a calculated one from the Alexandria database"}, "values": {"electron_mass_mₑ": 47, "electron_masses_by_direction_mₑ": {"along a": 21, "along c": "over 50", "along b": "over 50"}, "electron_density_of_states_mass_mₑ": 12, "effective_density_of_conduction_states_at_300_K_per_cm3": 1e+21, "distance_to_the_next_conduction_band_of_its_spin_eV": 0.0, "hole_mass_mₑ": 36, "hole_masses_by_direction_mₑ": {"along a": 18, "along c": "over 50", "along b": "over 50"}, "hole_density_of_states_mass_mₑ": 9.3, "effective_density_of_valence_states_at_300_K_per_cm3": 7.1e+20, "distance_to_the_next_valence_band_of_its_spin_eV": 0.0}, "ground_state": {"method": "r²SCAN+U", "program": "dft", "energy_above_hull_meV_per_atom": 140, "magnetic_order": "antiferromagnetic"}, "notes_on_the_results": {"notes": ["Electrons: 21.1 mₑ along a, 100 along c and 170 along b, with a harmonic mean of 47.5. Their density-of-states mass, with all bands and valleys, is 11.7 mₑ. At the edge's own wavevector, the next band of its spin lies 0.03 eV higher. Among the states within 0.1 eV of the edge, that vertical distance falls to zero.", "Holes: 18.4 mₑ along a, 57 along c and 86 along b, with a harmonic mean of 35.9. Their density-of-states mass, with all bands and valleys, is 9.28 mₑ. At the edge's own wavevector, the next band of its spin lies 0.03 eV lower. Among the states within 0.1 eV of the edge, that vertical distance falls to zero.", "HSE06 puts a band edge in another valley, so the masses may differ from these.", "The gap of these bands, 0.15 eV, is well under HSE06's, 0.81, but HSE06 can overstate the gaps of such compounds, so either may be the nearer.", "The real crystal may be a metal, without these band edges.", "The magnetic cell is twice as large as the crystal's primitive cell. That folds the bands, so the next band can be the same one, brought from another wavevector.", "The remaining notes are on the crystal's structure and ground state.", "In its magnetic order, a distortion shifts atoms by up to 0.02 Å, which is averaged out in the structure that is given."], "on_the_method": {"known_error": "We have no test on magnets or on bands as narrow as its electrons' and holes', whose masses depend strongly on the functional and the U, and whose real carriers often hop as small polarons."}}, "run_times": {"this_property": ["r²SCAN+U single point with band energies, 8 runs (136 atoms, 64 k-points, spin-polarised): from 14 min (bands at 13 k-points) to 53 min (bands at 108 k-points) on 16 vCPUs, summing to 4.5 h.", "BoltzTraP2, band interpolation and Boltzmann transport (136 atoms, 72 bands, 52 irreducible k-points): 9 s on 4 vCPUs (AMD EPYC).", "Together these used 73 vCPU-hours."]}}